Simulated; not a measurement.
{"formula": "TaCl4", "space_group": "C2/m", "property": "infrared spectrum", "method": {"name": "r²SCAN+rVV10, from the harmonic vibrations at Γ and the Born charges, with the response to a field in r²SCAN", "program": "dft", "known_error": "In our tests of r²SCAN on 200 measured infrared and Raman lines of 41 crystals, half of the frequencies were within 1.6% and nine in ten within 7%, soft ones worst, but no intensity was compared with a measurement."}, "notes": ["By symmetry, the optical modes are 8Ag + 7Bg, seen in Raman spectra alone; and 5Au + 7Bu, seen in infrared spectra alone.", "Only a few kinds of bond are examined in naming a mode's motion, so it may also stretch others.", "The lines are at their harmonic, transverse frequencies. Stability away from Γ wasn't calculated. Intensities are areas, averaged over directions and for a mole of the formula as it's written. A relative one has the largest as 100, and is null where symmetry forbids the line. Brackets give the direction of the field that is absorbed. Only the main shares of the kinetic energy are given.", "The values leave out spin–orbit coupling.", "The remaining notes are on the crystal's structure and ground state.", "The gap of a halide in r²SCAN+rVV10 is typically 25 to 35% too narrow, by our tests."], "caution": "The crystal's structure or ground state is in some doubt; see the notes after the results.", "structure": {"cell": {"a": 11.755, "b": 6.752, "c": 8.177, "beta": 131.78}, "sites": [["Ta", "4g", 0, 0.2185, 0], ["Cl", "4i", 0.2172, 0, 0.1814], ["Cl", "4i", 0.3116, 0, 0.8423], ["Cl", "8j", 0.0299, 0.2446, 0.3078]], "relaxed_in": "r²SCAN+rVV10", "starting_structure": "a measured one from the Crystallography Open Database"}, "values": {"infrared_active_lines": 12, "strongest_line_cm-1": 364, "its_intensity_km_per_mol": 272, "total_intensity_km_per_mol": 666, "highest_polar_longitudinal_frequency_cm-1": 409, "lines": [{"frequency_cm-1": 49, "symmetry": "Ag", "relative_intensity": null, "raman_active": true, "kinetic_energy": "Cl 100%"}, {"frequency_cm-1": 71, "symmetry": "Bg", "relative_intensity": null, "raman_active": true, "kinetic_energy": "Cl 95%"}, {"frequency_cm-1": 88, "symmetry": "Bg", "relative_intensity": null, "raman_active": true, "kinetic_energy": "Ta 74%, Cl 26%"}, {"frequency_cm-1": 92, "symmetry": "Au (∥ b)", "relative_intensity": 31, "raman_active": false, "kinetic_energy": "Cl 71%, Ta 29%"}, {"frequency_cm-1": 113, "symmetry": "Bg", "relative_intensity": null, "raman_active": true, "kinetic_energy": "Ta 81%, Cl 19%"}, {"frequency_cm-1": 120, "symmetry": "Bu (⊥ b)", "relative_intensity": 0, "raman_active": false, "kinetic_energy": "Cl 100%"}, {"frequency_cm-1": 123, "symmetry": "Bg", "relative_intensity": null, "raman_active": true, "kinetic_energy": "Cl 98%"}, {"frequency_cm-1": 127, "symmetry": "Au (∥ b)", "relative_intensity": 0, "raman_active": false, "kinetic_energy": "Cl 100%"}, {"frequency_cm-1": 128, "symmetry": "Bu (⊥ b)", "relative_intensity": 5, "raman_active": false, "kinetic_energy": "Cl 81%, Ta 19%"}, {"frequency_cm-1": 144, "symmetry": "Ag", "relative_intensity": null, "raman_active": true, "kinetic_energy": "Cl 100%"}, {"frequency_cm-1": 163, "symmetry": "Ag", "relative_intensity": null, "raman_active": true, "kinetic_energy": "Cl 70%, Ta 30%"}, {"frequency_cm-1": 172, "symmetry": "Bu (⊥ b)", "relative_intensity": 4, "raman_active": false, "kinetic_energy": "Cl 82%, Ta 18%"}, {"frequency_cm-1": 184, "symmetry": "Ag", "relative_intensity": null, "raman_active": true, "kinetic_energy": "Ta 61%, Cl 39%"}, {"frequency_cm-1": 203, "symmetry": "Ag", "relative_intensity": null, "raman_active": true, "kinetic_energy": "Cl 100%"}, {"frequency_cm-1": 215, "symmetry": "Bu (⊥ b)", "relative_intensity": 1, "raman_active": false, "kinetic_energy": "Cl 99%"}, {"frequency_cm-1": 233, "symmetry": "Au (∥ b)", "relative_intensity": 60, "raman_active": false, "kinetic_energy": "Cl 87%", "motion": "stretches Ta–Cl"}, {"frequency_cm-1": 242, "symmetry": "Bg", "relative_intensity": null, "raman_active": true, "kinetic_energy": "Cl 100%", "motion": "stretches Ta–Cl"}, {"frequency_cm-1": 251, "symmetry": "Bu (⊥ b)", "relative_intensity": 3, "raman_active": false, "kinetic_energy": "Cl 95%", "motion": "stretches Ta–Cl"}, {"frequency_cm-1": 266, "symmetry": "Ag", "relative_intensity": null, "raman_active": true, "kinetic_energy": "Cl 97%", "motion": "stretches Ta–Cl"}, {"frequency_cm-1": 268, "symmetry": "Au (∥ b)", "relative_intensity": 0, "raman_active": false, "kinetic_energy": "Cl 98%", "motion": "stretches Ta–Cl"}, {"frequency_cm-1": 271, "symmetry": "Bg", "relative_intensity": null, "raman_active": true, "kinetic_energy": "Cl 86%", "motion": "stretches Ta–Cl"}, {"frequency_cm-1": 328, "symmetry": "Ag", "relative_intensity": null, "raman_active": true, "kinetic_energy": "Cl 93%", "motion": "stretches Ta–Cl"}, {"frequency_cm-1": 344, "symmetry": "Bg", "relative_intensity": null, "raman_active": true, "kinetic_energy": "Cl 75%, Ta 25%", "motion": "stretches Ta–Cl"}, {"frequency_cm-1": 360, "symmetry": "Bu (⊥ b)", "relative_intensity": 31, "raman_active": false, "kinetic_energy": "Cl 80%, Ta 20%", "motion": "stretches Ta–Cl"}, {"frequency_cm-1": 364, "symmetry": "Au (∥ b)", "relative_intensity": 10, "raman_active": false, "kinetic_energy": "Cl 100%", "motion": "stretches Ta–Cl"}, {"frequency_cm-1": 364, "symmetry": "Bu (⊥ b)", "relative_intensity": 100, "raman_active": false, "kinetic_energy": "Cl 77%, Ta 23%", "motion": "stretches Ta–Cl"}, {"frequency_cm-1": 378, "symmetry": "Ag", "relative_intensity": null, "raman_active": true, "kinetic_energy": "Cl 100%", "motion": "stretches Ta–Cl"}]}, "ground_state": {"method": "r²SCAN+rVV10", "program": "dft", "energy_above_hull_meV_per_atom": 8, "magnetic_order": "none"}, "notes_on_the_results": {"notes": ["The Born charges, as means over directions and each element's atoms, are 3.60 for Ta and −0.90 for Cl. A line's dipole needn't follow from the mean Born charges, since their principal values run from 2.20 to 4.45 for Ta and from −2.28 to −0.16 for Cl.", "The remaining notes are on the crystal's structure and ground state.", "Learned potentials relaxed some other structures of this formula and put them higher, and DFT didn't calculate them, so one may still be lower."]}, "run_times": {"this_property": ["r²SCAN+rVV10 finite-difference Γ-point phonons with their ground state (10 atoms, 100 k-points): 60 s on 16 vCPUs (AMD EPYC).", "r²SCAN DFPT permittivity and Born charges with their ground state (10 atoms, 100 k-points, further k-points of its own for the field's response): 17 s on 16 vCPUs (AMD EPYC).", "Together these used 21 vCPU-minutes."]}}